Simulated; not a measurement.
{"material": "amorphous Zr₀.₉Zn₀.₁O₁.₃₈N₀.₃₅ on Si", "family": "amorphous insulators on silicon, germanium and other cubic channels", "design": {"channel": "Si", "host": "Zr", "guest": "Zn", "share": 0.1, "nitrogen": 0.2}, "what": "one periodic stack of amorphous Zr₀.₉Zn₀.₁O₁.₃₈N₀.₃₅ and Si(001), with two interfaces", "formula": "Zn4Zr38N18O69Si88", "method": "A stack is periodic, with two abrupt interfaces on Si(001), and has no native oxide, interlayer, hydrogen or fixed charge. The insulator has just enough extra anions to take the electrons of the faces' cut bonds. The insulator was melted and quenched between the faces by the learned potential PET-MAD, with every mass set to 25 u, under restraints that keep the channel whole, its back bonds free of anions, the anions apart and the film unpolarised. Then r²SCAN relaxed it for up to about eight steps at one k-point, with the channel's inner planes held, and lined up the two sides by the potentials at their atoms. The insulator's edges are medians over 6 cells of the glass alone, which PET-MAD quenched and r²SCAN relaxed. They are from PBE0 with 1/ε∞ of exact exchange, in one snapshot of PET-MAD's zero-point and 300 K vibrations. The channel's edges are HSE06's at r²SCAN's lattice, with the valence edge raised as spin–orbit coupling raises r²SCAN's. The code is our DFT code, but for the channel's lattice and spin–orbit shift and the glass's ε∞, which are VASP's.", "check_against_measurements": {"summary": "This method failed its check, against internal photoemission from one group on 12 channels and photoemission from seven groups on silicon. Between channels, a change in the insulator's conduction edge over the channel's valence edge was 0.68 eV off (root mean square), where 0.5 was allowed and predicting no change gives 0.70. A change of insulator was 0.69 eV off for electrons, against 0.64, and 0.87 for holes, against 0.92. Without silica, both were about twice as far off as predicting no change. Against internal photoemission, the conduction edges of insulators other than silica lay 0.5 eV too low on silicon, on average, and 0.5 eV too high on germanium. Barriers for holes were 0.7 eV too high on average, and Al₂O₃'s and HfO₂'s on silicon 0.9 to 2.3 eV too high. Nine of the alloy channels weren't compared, SiGe among them. The channel's gap, which the barrier for electrons subtracts, is unchecked, as are the density, the permittivity and the bonds.", "properties": {}}, "caveats": ["The potential feels no long-range field, and it sets where the ions near the interface end up, and so the interface's dipole. Melting eight pairs again in r²SCAN moved their mean barriers by up to 0.7 eV, and the standard errors leave that out.", "A stack has a gap if r²SCAN gives it over 0.3 eV at its one k-point. The others are averaged in, and the mean is unsound if they are the majority.", "By our own rule, a cell is partly crystallised if its cations' strongest Bragg peak is over half a perfect crystal's. Glassy ones have 0.15 to 0.4 of it, and some lie between.", "The hybrid's gaps of these glasses can miss those of real films by about 2 eV either way. Silica's is 9.9 eV against a measured 8.9 (Afanas'ev and Stesmans, 2000)."], "why_null": "On silicon, melts by this potential put the conduction edges of Al₂O₃, AlN and ZrO₂ 0.9 to 1.7 eV below those from internal photoemission, so such melts' barriers are left null where the cations are mostly Al or mostly Zr.", "against_photoemission": "This very pair wasn't compared. In the check's ZrO₂ on Si, the insulator's conduction edge over the channel's valence edge is 0.57 eV below the median of 3 series of measurements (whose values span 1.0 eV), and the barrier for holes is 0.30 eV above the median of 3 series of measurements (whose values span 0.6 eV). Nitrogen moves the valence edge, and this design may miss by another amount.", "this_stack": {"electron_barrier_ev": null, "hole_barrier_ev": null, "r2scan_gap_at_one_k_point_ev": 1.232}, "mean_of_all_stacks": {"electron_barrier_ev": null, "hole_barrier_ev": null, "percent_with_a_gap": 100.0}, "partly_crystallised": false, "strongest_bragg_peak_of_the_cations": 0.346, "mean_atom_of_the_channel_faces": {"bonds_to_insulator_anions": 2.0, "bonds_to_insulator_cations": 0.0, "bonds_along_the_face": 0.0, "share_with_under_four_bonds": 0.0}, "largest_force_left_ev_angstrom": 0.057, "quench_ps": 14.4, "structure_from_learned_potential": {"lattice_angstrom": [[10.88, 0.0, 0.0], [0.0, 10.88, 0.0], [0.0, 0.0, 30.288]], "sites_fractional": [["Si", 0.0223, 0.0254, 0.4492], ["Si", 0.2244, 0.2394, 0.4482], ["Si", 0.9872, 0.4984, 0.4419], ["Si", 0.2939, 0.7865, 0.4538], ["Si", 0.5005, 0.9987, 0.4438], ["Si", 0.7907, 0.2928, 0.4524], ["Si", 0.5151, 0.539, 0.4561], ["Si", 0.7319, 0.7349, 0.4489], ["Si", 0.1238, 0.3781, 0.4013], ["Si", 0.3779, 0.1371, 0.4048], ["Si", 0.1321, 0.8756, 0.4084], ["Si", 0.3807, 0.6361, 0.4059], ["Si", 0.6248, 0.3853, 0.4118], ["Si", 0.8798, 0.1364, 0.406], ["Si", 0.6293, 0.8759, 0.4019], ["Si", 0.8674, 0.6301, 0.401], ["Si", 0.0015, 0.2515, 0.3576], ["Si", 0.2522, 0.0031, 0.3609], ["Si", 0.0038, 0.7546, 0.3608], ["Si", 0.2553, 0.5063, 0.3606], ["Si", 0.5059, 0.2593, 0.3615], ["Si", 0.7551, 0.0058, 0.3603], ["Si", 0.5031, 0.7522, 0.358], ["Si", 0.7453, 0.4986, 0.3595], ["Si", 0.125, 0.125, 0.3143], ["Si", 0.375, 0.375, 0.3143], ["Si", 0.125, 0.625, 0.3143], ["Si", 0.375, 0.875, 0.3143], ["Si", 0.625, 0.125, 0.3143], ["Si", 0.875, 0.375, 0.3143], ["Si", 0.625, 0.625, 0.3143], ["Si", 0.875, 0.875, 0.3143], ["Si", 0.0, 0.0, 0.2694], ["Si", 0.25, 0.25, 0.2694], ["Si", 0.0, 0.5, 0.2694], ["Si", 0.25, 0.75, 0.2694], ["Si", 0.5, 0.0, 0.2694], ["Si", 0.75, 0.25, 0.2694], ["Si", 0.5, 0.5, 0.2694], ["Si", 0.75, 0.75, 0.2694], ["Si", 0.125, 0.375, 0.2245], ["Si", 0.375, 0.125, 0.2245], ["Si", 0.125, 0.875, 0.2245], ["Si", 0.375, 0.625, 0.2245], ["Si", 0.625, 0.375, 0.2245], ["Si", 0.875, 0.125, 0.2245], ["Si", 0.625, 0.875, 0.2245], ["Si", 0.875, 0.625, 0.2245], ["Si", 0.0, 0.25, 0.1796], ["Si", 0.25, 0.0, 0.1796], ["Si", 0.0, 0.75, 0.1796], ["Si", 0.25, 0.5, 0.1796], ["Si", 0.5, 0.25, 0.1796], ["Si", 0.75, 0.0, 0.1796], ["Si", 0.5, 0.75, 0.1796], ["Si", 0.75, 0.5, 0.1796], ["Si", 0.125, 0.125, 0.1347], ["Si", 0.375, 0.375, 0.1347], ["Si", 0.125, 0.625, 0.1347], ["Si", 0.375, 0.875, 0.1347], ["Si", 0.625, 0.125, 0.1347], ["Si", 0.875, 0.375, 0.1347], ["Si", 0.625, 0.625, 0.1347], ["Si", 0.875, 0.875, 0.1347], ["Si", 0.9951, 0.0029, 0.0876], ["Si", 0.244, 0.2515, 0.0885], ["Si", 0.0015, 0.5006, 0.087], ["Si", 0.2467, 0.7445, 0.0877], ["Si", 0.4952, 0.0072, 0.0912], ["Si", 0.7479, 0.2458, 0.0893], ["Si", 0.4962, 0.5057, 0.0898], ["Si", 0.7492, 0.749, 0.0895], ["Si", 0.1224, 0.3713, 0.0392], ["Si", 0.3651, 0.1219, 0.0448], ["Si", 0.1144, 0.8681, 0.0439], ["Si", 0.3682, 0.6159, 0.0399], ["Si", 0.6168, 0.3726, 0.0486], ["Si", 0.8606, 0.1181, 0.0393], ["Si", 0.6183, 0.8799, 0.049], ["Si", 0.8717, 0.6245, 0.0423], ["Si", 0.9649, 0.267, 0.9971], ["Si", 0.2553, 0.9757, 0.0011], ["Si", 0.9709, 0.7699, 0.995], ["Si", 0.2721, 0.4632, 0.99], ["Si", 0.4765, 0.2654, 0.0034], ["Si", 0.7478, 0.9668, 0.9945], ["Si", 0.474, 0.7805, 0.0057], ["Si", 0.7557, 0.477, 0.0032], ["Zr", 0.3516, 0.0014, 0.7407], ["O", 0.2466, 0.5157, 0.5649], ["O", 0.4886, 0.0313, 0.5718], ["Zr", 0.4852, 0.381, 0.8239], ["O", 0.4742, 0.9329, 0.6492], ["O", 0.4765, 0.469, 0.5909], ["N", 0.024, 0.7657, 0.5648], ["O", 0.5898, 0.052, 0.4826], ["O", 0.0084, 0.3172, 0.7177], ["Zr", 0.9129, 0.4701, 0.7099], ["O", 0.9217, 0.9572, 0.8954], ["O", 0.1815, 0.1034, 0.7526], ["Zr", 0.6318, 0.1681, 0.9104], ["Zr", 0.1385, 0.1685, 0.5463], ["Zr", 0.6159, 0.5164, 0.6345], ["Zr", 0.5667, 0.0762, 0.8118], ["O", 0.9301, 0.8026, 0.8317], ["N", 0.2669, 0.2502, 0.5845], ["O", 0.4757, 0.5471, 0.7877], ["Zn", 0.8942, 0.733, 0.7748], ["Zr", 0.625, 0.5507, 0.7426], ["O", 0.6761, 0.921, 0.8195], ["Zr", 0.8598, 0.3707, 0.5541], ["O", 0.1782, 0.0197, 0.958], ["O", 0.8715, 0.56, 0.8966], ["O", 0.2708, 0.714, 0.8216], ["Zr", 0.3762, 0.3652, 0.5452], ["O", 0.7021, 0.729, 0.8888], ["O", 0.7336, 0.2099, 0.6814], ["O", 0.6798, 0.5233, 0.9605], ["N", 0.9941, 0.5128, 0.5643], ["N", 0.2707, 0.8132, 0.7149], ["N", 0.5456, 0.6864, 0.6226], ["Zr", 0.9235, 0.3816, 0.9045], ["O", 0.9908, 0.6234, 0.7383], ["O", 0.9698, 0.988, 0.4969], ["N", 0.5925, 0.0333, 0.7387], ["O", 0.4973, 0.2667, 0.8819], ["O", 0.6296, 0.634, 0.4659], ["Zr", 0.7953, 0.0583, 0.7186], ["O", 0.1248, 0.132, 0.4672], ["N", 0.397, 0.7783, 0.8969], ["O", 0.9849, 0.2218, 0.9444], ["O", 0.7765, 0.4217, 0.7541], ["O", 0.8018, 0.7898, 0.4913], ["O", 0.2112, 0.3252, 0.6677], ["O", 0.7651, 0.2498, 0.5035], ["Zr", 0.1326, 0.8896, 0.6094], ["N", 0.2269, 0.512, 0.9371], ["Zr", 0.3577, 0.6999, 0.7633], ["Zr", 0.1111, 0.1754, 0.6965], ["O", 0.9528, 0.0932, 0.6763], ["Zr", 0.119, 0.4142, 0.6064], ["N", 0.005, 0.2706, 0.5801], ["O", 0.7408, 0.9966, 0.5636], ["N", 0.2793, 0.7382, 0.508], ["O", 0.7513, 0.3337, 0.907], ["O", 0.9829, 0.0081, 0.5866], ["Zr", 0.4051, 0.7682, 0.6626], ["O", 0.4457, 0.5173, 0.5037], ["O", 0.2894, 0.5918, 0.6555], ["O", 0.0234, 0.1075, 0.8384], ["Zr", 0.2128, 0.1739, 0.8237], ["Zr", 0.8918, 0.7674, 0.8942], ["N", 0.3717, 0.3473, 0.9733], ["O", 0.4457, 0.8713, 0.7836], ["Zr", 0.1282, 0.6382, 0.5322], ["O", 0.3637, 0.8749, 0.9876], ["O", 0.1968, 0.0444, 0.6491], ["O", 0.5113, 0.2173, 0.634], ["Zr", 0.8824, 0.878, 0.5416], ["Zr", 0.5678, 0.855, 0.9072], ["Zn", 0.2968, 0.8687, 0.855], ["Zr", 0.8439, 0.1015, 0.6185], ["O", 0.8529, 0.8615, 0.982], ["N", 0.2975, 0.7867, 0.5974], ["O", 0.381, 0.1381, 0.6969], ["O", 0.508, 0.2671, 0.5233], ["O", 0.2422, 0.2946, 0.4988], ["N", 0.0262, 0.5279, 0.6547], ["Zr", 0.4169, 0.6466, 0.5679], ["Zr", 0.3161, 0.3598, 0.9034], ["O", 0.723, 0.6802, 0.7732], ["O", 0.7318, 0.142, 0.8492], ["O", 0.752, 0.5534, 0.6822], ["N", 0.5207, 0.7069, 0.7197], ["O", 0.2226, 0.0177, 0.8643], ["O", 0.0685, 0.5834, 0.4742], ["Zr", 0.8672, 0.0072, 0.8222], ["O", 0.1775, 0.2366, 0.893], ["O", 0.584, 0.2577, 0.7852], ["O", 0.8956, 0.4011, 0.4713], ["O", 0.767, 0.4981, 0.5934], ["Zr", 0.3713, 0.9022, 0.535], ["N", 0.3845, 0.9133, 0.466], ["Zr", 0.6747, 0.5306, 0.895], ["O", 0.5728, 0.1985, 0.9704], ["Zr", 0.3719, 0.1062, 0.624], ["O", 0.7493, 0.2359, 0.5856], ["O", 0.0168, 0.7375, 0.9446], ["O", 0.873, 0.3875, 0.9841], ["Zr", 0.6283, 0.1421, 0.5384], ["O", 0.0364, 0.7824, 0.6533], ["O", 0.5623, 0.7587, 0.9635], ["Zr", 0.9181, 0.6389, 0.6081], ["Zr", 0.7881, 0.3016, 0.8062], ["O", 0.6742, 0.4456, 0.8352], ["O", 0.9362, 0.3502, 0.8422], ["O", 0.8273, 0.8957, 0.7516], ["Zr", 0.077, 0.072, 0.9054], ["O", 0.4752, 0.5015, 0.8825], ["N", 0.3036, 0.3402, 0.8301], ["O", 0.7838, 0.7713, 0.5917], ["O", 0.6842, 0.9921, 0.9454], ["Zn", 0.4034, 0.6389, 0.8547], ["Zr", 0.6279, 0.8433, 0.7583], ["Zr", 0.33, 0.449, 0.6927], ["O", 0.5299, 0.0249, 0.8798], ["Zn", 0.2911, 0.6692, 0.9283], ["O", 0.7375, 0.9754, 0.6488], ["Zr", 0.56, 0.2239, 0.6979], ["Zr", 0.1278, 0.6678, 0.6936], ["N", 0.8466, 0.1422, 0.774], ["Zr", 0.6256, 0.8745, 0.6042], ["O", 0.2498, 0.5536, 0.7378], ["O", 0.3781, 0.097, 0.7988], ["O", 0.2268, 0.0085, 0.5594], ["O", 0.5222, 0.7963, 0.5474], ["N", 0.5203, 0.4224, 0.6951]]}, "structure_after_r2scan": {"lattice_angstrom": [[10.88, 0.0, 0.0], [0.0, 10.88, 0.0], [0.0, 0.0, 30.288]], "sites_fractional": [["Si", 0.0242, 0.0212, 0.4491], ["Si", 0.2268, 0.2354, 0.4469], ["Si", 0.9877, 0.4929, 0.441], ["Si", 0.2956, 0.7803, 0.4532], ["Si", 0.5013, 0.9936, 0.4448], ["Si", 0.7913, 0.2869, 0.4519], ["Si", 0.5206, 0.5357, 0.4541], ["Si", 0.7351, 0.7316, 0.4481], ["Si", 0.1255, 0.3746, 0.4009], ["Si", 0.3813, 0.1336, 0.4051], ["Si", 0.133, 0.8713, 0.4089], ["Si", 0.3832, 0.6327, 0.4053], ["Si", 0.6276, 0.3813, 0.4113], ["Si", 0.8807, 0.1318, 0.4062], ["Si", 0.6304, 0.8733, 0.4024], ["Si", 0.8695, 0.6271, 0.4005], ["Si", 0.0007, 0.2496, 0.3574], ["Si", 0.2521, 0.0017, 0.361], ["Si", 0.004, 0.7539, 0.3603], ["Si", 0.2555, 0.5051, 0.36], ["Si", 0.5055, 0.2577, 0.361], ["Si", 0.754, 0.0039, 0.3601], ["Si", 0.5037, 0.7518, 0.3577], ["Si", 0.7455, 0.4978, 0.359], ["Si", 0.125, 0.125, 0.3143], ["Si", 0.375, 0.375, 0.3143], ["Si", 0.125, 0.625, 0.3143], ["Si", 0.375, 0.875, 0.3143], ["Si", 0.625, 0.125, 0.3143], ["Si", 0.875, 0.375, 0.3143], ["Si", 0.625, 0.625, 0.3143], ["Si", 0.875, 0.875, 0.3143], ["Si", 0.0, 0.0, 0.2694], ["Si", 0.25, 0.25, 0.2694], ["Si", 0.0, 0.5, 0.2694], ["Si", 0.25, 0.75, 0.2694], ["Si", 0.5, 0.0, 0.2694], ["Si", 0.75, 0.25, 0.2694], ["Si", 0.5, 0.5, 0.2694], ["Si", 0.75, 0.75, 0.2694], ["Si", 0.125, 0.375, 0.2245], ["Si", 0.375, 0.125, 0.2245], ["Si", 0.125, 0.875, 0.2245], ["Si", 0.375, 0.625, 0.2245], ["Si", 0.625, 0.375, 0.2245], ["Si", 0.875, 0.125, 0.2245], ["Si", 0.625, 0.875, 0.2245], ["Si", 0.875, 0.625, 0.2245], ["Si", 0.0, 0.25, 0.1796], ["Si", 0.25, 0.0, 0.1796], ["Si", 0.0, 0.75, 0.1796], ["Si", 0.25, 0.5, 0.1796], ["Si", 0.5, 0.25, 0.1796], ["Si", 0.75, 0.0, 0.1796], ["Si", 0.5, 0.75, 0.1796], ["Si", 0.75, 0.5, 0.1796], ["Si", 0.125, 0.125, 0.1347], ["Si", 0.375, 0.375, 0.1347], ["Si", 0.125, 0.625, 0.1347], ["Si", 0.375, 0.875, 0.1347], ["Si", 0.625, 0.125, 0.1347], ["Si", 0.875, 0.375, 0.1347], ["Si", 0.625, 0.625, 0.1347], ["Si", 0.875, 0.875, 0.1347], ["Si", 0.9966, 0.0013, 0.0881], ["Si", 0.2457, 0.2506, 0.0888], ["Si", 0.0031, 0.4989, 0.0874], ["Si", 0.2487, 0.743, 0.0882], ["Si", 0.4961, 0.0064, 0.0921], ["Si", 0.7487, 0.2458, 0.0898], ["Si", 0.4987, 0.5035, 0.09], ["Si", 0.7512, 0.7479, 0.0903], ["Si", 0.126, 0.3715, 0.0393], ["Si", 0.3682, 0.1214, 0.0455], ["Si", 0.1174, 0.8669, 0.0449], ["Si", 0.3711, 0.6144, 0.0402], ["Si", 0.6196, 0.3718, 0.0482], ["Si", 0.8623, 0.1178, 0.0404], ["Si", 0.6215, 0.8801, 0.0508], ["Si", 0.8734, 0.6233, 0.0431], ["Si", 0.9691, 0.265, 0.9988], ["Si", 0.2605, 0.9731, 0.003], ["Si", 0.9736, 0.7683, 0.997], ["Si", 0.2778, 0.4608, 0.9902], ["Si", 0.4815, 0.2611, 0.0039], ["Si", 0.7516, 0.9657, 0.9969], ["Si", 0.4797, 0.7789, 0.0079], ["Si", 0.761, 0.4753, 0.0037], ["Zr", 0.3878, 0.9926, 0.7379], ["O", 0.2559, 0.5047, 0.5637], ["O", 0.4945, 0.0144, 0.5712], ["Zr", 0.4977, 0.372, 0.8251], ["O", 0.4794, 0.9175, 0.6492], ["O", 0.4892, 0.4585, 0.587], ["N", 0.0315, 0.7553, 0.564], ["O", 0.5912, 0.0409, 0.4845], ["O", 0.0144, 0.3005, 0.7177], ["Zr", 0.9231, 0.4549, 0.7086], ["O", 0.937, 0.9484, 0.8962], ["O", 0.2013, 0.1016, 0.7517], ["Zr", 0.638, 0.1649, 0.9118], ["Zr", 0.1444, 0.1558, 0.5442], ["Zr", 0.6252, 0.5047, 0.6309], ["Zr", 0.5905, 0.0603, 0.8109], ["O", 0.9352, 0.7981, 0.8298], ["N", 0.2738, 0.2403, 0.583], ["O", 0.4817, 0.5146, 0.7798], ["Zn", 0.8971, 0.7217, 0.7732], ["Zr", 0.6359, 0.5312, 0.7387], ["O", 0.6989, 0.9084, 0.816], ["Zr", 0.8683, 0.3604, 0.5523], ["O", 0.1871, 0.0158, 0.9587], ["O", 0.8826, 0.5537, 0.8953], ["O", 0.2871, 0.709, 0.8208], ["Zr", 0.3835, 0.3559, 0.5424], ["O", 0.713, 0.7248, 0.8906], ["O", 0.7499, 0.1922, 0.6767], ["O", 0.6877, 0.5217, 0.9602], ["N", 0.0054, 0.5025, 0.565], ["N", 0.2828, 0.7908, 0.7139], ["N", 0.5532, 0.675, 0.6208], ["Zr", 0.9332, 0.373, 0.905], ["O", 0.9968, 0.6099, 0.7377], ["O", 0.9789, 0.9856, 0.4984], ["N", 0.5937, 0.0194, 0.7364], ["O", 0.5035, 0.2674, 0.8877], ["O", 0.6328, 0.6315, 0.466], ["Zr", 0.8009, 0.0394, 0.7173], ["O", 0.1282, 0.1278, 0.4663], ["N", 0.4044, 0.7775, 0.8989], ["O", 0.9922, 0.2178, 0.9466], ["O", 0.7861, 0.4049, 0.7536], ["O", 0.8078, 0.7863, 0.4902], ["O", 0.2177, 0.3118, 0.6673], ["O", 0.7662, 0.2418, 0.5028], ["Zr", 0.1386, 0.876, 0.609], ["N", 0.2369, 0.5103, 0.9369], ["Zr", 0.3702, 0.6817, 0.7621], ["Zr", 0.1202, 0.1604, 0.6962], ["O", 0.9616, 0.0743, 0.6771], ["Zr", 0.1298, 0.4007, 0.6051], ["N", 0.015, 0.2587, 0.578], ["O", 0.748, 0.9876, 0.5637], ["N", 0.2859, 0.7272, 0.5072], ["O", 0.7591, 0.3299, 0.9093], ["O", 0.9909, 0.9948, 0.5875], ["Zr", 0.4103, 0.7521, 0.6608], ["O", 0.4515, 0.5091, 0.5016], ["O", 0.2994, 0.5718, 0.6554], ["O", 0.0412, 0.0965, 0.8373], ["Zr", 0.2294, 0.1585, 0.8209], ["Zr", 0.9022, 0.7544, 0.8935], ["N", 0.3763, 0.3437, 0.9743], ["O", 0.4632, 0.8499, 0.782], ["Zr", 0.1347, 0.6267, 0.531], ["O", 0.3693, 0.8728, 0.9894], ["O", 0.2057, 0.0298, 0.6491], ["O", 0.5257, 0.1993, 0.6243], ["Zr", 0.8891, 0.8694, 0.5412], ["Zr", 0.5779, 0.8494, 0.9097], ["Zn", 0.3128, 0.8663, 0.8542], ["Zr", 0.8498, 0.0901, 0.6186], ["O", 0.8586, 0.8629, 0.9857], ["N", 0.3055, 0.7723, 0.5964], ["O", 0.3952, 0.1325, 0.6919], ["O", 0.5123, 0.2548, 0.5206], ["O", 0.2474, 0.289, 0.4975], ["N", 0.0358, 0.5125, 0.6547], ["Zr", 0.426, 0.6352, 0.5648], ["Zr", 0.3234, 0.3529, 0.9044], ["O", 0.7269, 0.6585, 0.7749], ["O", 0.7502, 0.13, 0.8541], ["O", 0.7599, 0.5359, 0.6807], ["N", 0.533, 0.6889, 0.7175], ["O", 0.2422, 0.0167, 0.8662], ["O", 0.0677, 0.5776, 0.4738], ["Zr", 0.882, 0.9986, 0.8286], ["O", 0.1814, 0.2364, 0.8945], ["O", 0.6009, 0.2434, 0.792], ["O", 0.8961, 0.3957, 0.4707], ["O", 0.7769, 0.4871, 0.5912], ["Zr", 0.3789, 0.8904, 0.5342], ["N", 0.383, 0.9087, 0.466], ["Zr", 0.6858, 0.5231, 0.8949], ["O", 0.5788, 0.1898, 0.9724], ["Zr", 0.3716, 0.0941, 0.6196], ["O", 0.7618, 0.2267, 0.5845], ["O", 0.018, 0.7324, 0.9466], ["O", 0.8789, 0.3861, 0.9855], ["Zr", 0.6318, 0.1339, 0.5397], ["O", 0.0475, 0.7651, 0.6523], ["O", 0.5688, 0.756, 0.9658], ["Zr", 0.9294, 0.6305, 0.6079], ["Zr", 0.7972, 0.288, 0.8058], ["O", 0.6881, 0.4327, 0.8364], ["O", 0.9428, 0.3346, 0.8435], ["O", 0.822, 0.8629, 0.7367], ["Zr", 0.0923, 0.0716, 0.9062], ["O", 0.4876, 0.5005, 0.88], ["N", 0.3185, 0.3228, 0.8305], ["O", 0.7926, 0.7603, 0.5915], ["O", 0.6895, 0.9875, 0.9474], ["Zn", 0.4047, 0.6363, 0.8586], ["Zr", 0.6406, 0.8196, 0.7559], ["Zr", 0.3388, 0.4313, 0.6933], ["O", 0.545, 0.0171, 0.8782], ["Zn", 0.2978, 0.6712, 0.9318], ["O", 0.7402, 0.9638, 0.6476], ["Zr", 0.5709, 0.211, 0.6867], ["Zr", 0.1374, 0.6508, 0.694], ["N", 0.8413, 0.117, 0.7758], ["Zr", 0.6314, 0.8616, 0.6034], ["O", 0.2543, 0.5377, 0.7376], ["O", 0.3984, 0.0769, 0.7971], ["O", 0.2399, 0.0009, 0.5616], ["O", 0.5304, 0.7848, 0.5456], ["N", 0.5321, 0.4032, 0.6895]]}, "definitions": "The barrier for holes is the channel's valence edge less the insulator's, and that for electrons is the insulator's conduction edge less the channel's. By our own rule, the glass's valence edge passes over one filled level for every 20 anions, which in oxides usually puts it 0.2 to 0.7 eV under the highest, and with nitrogen can put it further. Its conduction edge passes over up to as many empty levels that are spread over fewer than ten atoms.", "run_times": ["r²SCAN and HSE06 on the channel's crystal in our DFT code (8 atoms): 26 s on 16 vCPUs (Intel Xeon).", "melt, quench and vibrations of the glass with PET-MAD, 6 runs (109 atoms): 1,376 to 2,894 s each on 4 vCPUs (AMD EPYC, Intel Xeon).", "r²SCAN relaxation of the glass in our DFT code, 6 runs (109 atoms): 301 to 935 s each on 16 vCPUs (Intel Xeon).", "levels of the glass in our DFT code, once with HSE06 and twice with dielectric-dependent PBE0, 6 runs (109 atoms): 356 to 609 s each on 16 vCPUs (AMD EPYC, Intel Xeon).", "melt and quench of the insulator on the channel with PET-MAD, 10 runs (217 atoms): 584 to 1,209 s each on 16 vCPUs (AMD EPYC, Intel Xeon).", "r²SCAN relaxation of the stack in our DFT code, 10 runs (217 atoms): 123 to 539 s each on 16 vCPUs (Intel Xeon)."]}